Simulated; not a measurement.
{"formula": "NaSH·H2O", "space_group": "C2/m", "property": "band gap", "method": {"name": "HSE06, without phonons or spin–orbit coupling, but for the values that name the coupling", "program": "dft", "known_error": "In our tests on crystals other than halides to which it gave 4 to 6 eV, HSE06 missed 14 measured band gaps by 0.4 eV on average, nearly always too narrow, and 28 edges of absorption by as much, either way."}, "notes": ["HSE06's band edges were sought on its k-mesh, at points where the ground state's bands lie at or near their edges, and where its own levels pointed to a narrower gap. So a place that symmetry doesn't fix is usually taken from those bands, and is only rough.", "Coordinates of k are in the reciprocal axes of the conventional cell."], "structure": {"cell": {"a": 9.099, "b": 9.929, "c": 3.915, "beta": 101.89}, "sites": [["Na", "4g", 0, 0.1825, 0], ["O", "4h", 0, 0.3058, 0.5], ["H", "4i", 0.2843, 0, 0.8486], ["H", "8j", 0.0854, 0.3669, 0.5874], ["S", "4i", 0.237, 0, 0.1526]], "relaxed_in": "r²SCAN+rVV10", "starting_structure": "a calculated one, made by putting other elements into a structure from the Materials Project or the Crystallography Open Database and relaxing it with the learned potential PET-OMat"}, "values": {"band_gap_eV": 4.78, "gap_type": "indirect", "valence_top_at": "near k = (0.47, 0, 0.45)", "conduction_bottom_at": "Γ", "least_direct_gap_eV": 4.82, "least_direct_gap_at": "Γ", "band_gap_with_spin_orbit_eV": 4.78}, "ground_state": {"method": "r²SCAN+rVV10", "program": "dft", "energy_above_hull_meV_per_atom": 9, "band_gap_eV": 4.0, "magnetic_order": "none"}, "notes_on_the_results": {"notes": ["Spin–orbit coupling doesn't change the gap in r²SCAN on this structure, and so is taken not to change HSE06's."]}, "run_times": {"this_property": ["HSE06 single point with band energies (12 atoms, 36 k-points, bands at 5 k-points): 10 s on 16 vCPUs (Intel Xeon).", "r²SCAN single point, 2 runs (12 atoms): 6 s (75 k-points) and 18 s (240 k-points) on 4 vCPUs (Intel Xeon).", "r²SCAN single point with band energies (12 atoms, 75 k-points, bands at 129 k-points): 6 s on 16 vCPUs (Intel Xeon).", "r²SCAN single point with band energies (12 atoms, 75 k-points, bands at 15 k-points): 10 s on 4 vCPUs (Intel Xeon).", "r²SCAN+SOC single point with band energies (12 atoms, 75 k-points, with a search for the band edges over many further k-points): 8 s on 16 vCPUs (Intel Xeon).", "Together these used 8.7 vCPU-minutes.", "Of these, the runs added for a study of the band edges with spin–orbit coupling (methods run: r²SCAN, r²SCAN+SOC) used 6.0 vCPU-minutes.", "A calculation may also rest on runs that weren't added for it."]}}